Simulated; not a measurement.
{"formula": "BaV2F12", "space_group": "C2", "property": "lattice thermal conductivity", "of": {"temperature_K": 300}, "method": {"name": "the phonons' Boltzmann equation with three-phonon, four-phonon and isotope scattering, and wave-like tunnelling between branches, on forces from r²SCAN+rVV10", "program": "The DFT code, phono3py 4.13 and FourPhonon 1.3, with our own scripts for the force constants", "known_error": "In our tests near 300 K, some in PBEsol, crystals that were too anharmonic for this method or had imaginary modes came out at 0.3 to 4 times the measured value."}, "notes": ["The crystal is taken as perfectly ordered, and any mixing of its elements on one kind of site, as in a solid solution, would usually lower the conductivity, and greatly if their masses differ widely.", "An element's sites are numbered in the order in which the structure lists them.", "Wavevectors q are in the reciprocal axes of the conventional cell.", "The remaining notes are on the crystal's structure and ground state.", "The gap of a halide in r²SCAN+rVV10 is typically 25 to 35% too narrow, by our tests."], "caution": "Some of these results are doubtful; see the notes after them.", "values": {"conductivity_W_per_m_K": null}, "structure": {"cell": {"a": 4.798, "b": 9.317, "c": 9.569, "beta": 100.89}, "sites": [["Ba", "2a", 0, 0, 0], ["V", "4c", 0.0091, 0.3045, 0.7324], ["F", "4c", 0.0845, 0.4492, 0.1508], ["F", "4c", 0.1315, 0.1642, 0.6443], ["F", "4c", 0.1946, 0.9138, 0.281], ["F", "4c", 0.2116, 0.3752, 0.4126], ["F", "4c", 0.2343, 0.2402, 0.9044], ["F", "4c", 0.2412, 0.6986, 0.787]], "relaxed_in": "r²SCAN+rVV10", "starting_structure": "a guess, made by putting other elements into another crystal's structure, and relaxing or resizing it with learned potentials"}, "ground_state": {"method": "r²SCAN+rVV10", "program": "dft", "energy_above_hull_meV_per_atom": 0, "magnetic_order": "none"}, "notes_on_the_results": {"notes": ["The conductivity isn't settled, since at 300 K the calculated widths of its phonons are on average 9.3% of their frequencies, and we trust this perturbation theory only up to 8%. Without four-phonon scattering, whose calculated rates are unsure once they are so high, the mean width would be 5.1%. The fitted force constants give no imaginary phonon.", "Much of the heat would pass by tunnelling between modes, which this method overestimates in a crystal of weakly bound layers, chains or molecules. The solution itself came to 0.68 W/(m K), as a mean over directions. That and the figures below may be far off, and count as no values. In our tests, crystals that were too anharmonic mostly came out at 0.4 to 0.9 times their measured conductivities, but CuI at 4 times. The force constants were fitted to the forces in 142 randomly displaced supercells, with Born charges found by perturbation theory with r²SCAN.", "By direction, the solution came to 0.76 W/(m K) along a, 0.77 along b and 0.51 along c. The lowest isn't settled, since much of it is tunnelling between modes, which this method overestimates across weakly bound layers or chains.", "The heat capacity is 2.37 MJ/(m³ K). In displacements as large as classical thermal motion's, the cubic forces are 18% of the harmonic ones. The strongest bonds set that figure, which says little of a loosely held atom. Over all the modes, most of which carry little heat, the phonons' widths are on average 9.3% of their frequencies, and would be 5.1% without four-phonon scattering. Four-phonon collisions make 23% of the scattering of those that carry the heat.", "Half of the heat is carried by phonons below 29 cm⁻¹, and nine tenths below 141, in a spectrum that reaches 804 and whose widest gap runs from 520 to 627. Half is carried by free paths of over 6.5 nm, in modes that hold 0.70% of the heat capacity. Half is carried by phonons that are faster than 1.7 km/s, and half by those that live longer than 3.5 ps. These medians follow whichever modes still carry the heat, so more scattering can raise them.", "By frequency, in steps of 50 cm⁻¹ from zero, the shares of the heat are 78, 10, 3, 1, 0, 0, 3, 0 and 0%, with 5% above 450. By branch, counted from the lowest at each wavevector, the first 6 carry 27, 28, 27, 3, 2 and 0%, and the other 39 together 13%.", "These are the 8 modes with the largest shares of the heat on this mesh of 550 wavevectors, each with its number of equivalent wavevectors, its frequency, speed and lifetime, and their joint share: branch 1 at q = (0, 1/5, 0), ×2, 3 cm⁻¹, 2.4 km/s, 21 ps, 4.1%; branch 3 at q = (0, 1/5, 0), ×2, 25 cm⁻¹, 3.4 km/s, 7.3 ps, 2.9%; branch 3 at q = (1/11, 0, 0), ×2, 21 cm⁻¹, 3.1 km/s, 8.7 ps, 2.4%; branch 3 at q = (1/11, 1/5, 0), ×4, 29 cm⁻¹, 2.9 km/s, 5.2 ps, 2.4%; branch 3 at q = (0, 1/5, 1/5), ×4, 27 cm⁻¹, 2.7 km/s, 5.2 ps, 2.1%; branch 3 at q = (0, 0, 1/5), ×2, 23 cm⁻¹, 3.0 km/s, 7.0 ps, 2.1%; branch 2 at q = (1/11, 1/5, 0), ×4, 19 cm⁻¹, 1.9 km/s, 9.1 ps, 1.9%; branch 2 at q = (1/11, 0, 0), ×2, 12 cm⁻¹, 1.7 km/s, 20 ps, 1.8%. The modes nearest Γ also stand for the longer waves that the mesh misses, so their shares, and those of the lowest frequencies, depend on the mesh. The four-phonon rates are sampled at random, so the lifetime and share of a mode that is scattered mostly that way can be far off.", "It would be 24% higher without four-phonon scattering, the same with one isotope of each element, and 1% lower by relaxation times, which treat every collision as resisting the flow. Tunnelling between modes gives 39% of it, or 0.26 W/(m K), which is left out of the shares of the heat above. Our own correction for the longest sound waves, which phono3py's mesh samples poorly, gives 9% of the conductivity. In grains of 100 nm, whose walls scatter every phonon, it is 0.63 W/(m K), or 93% as much. That includes 0.27 W/(m K) of tunnelling, which was calculated again with the walls' scattering added to the modes' widths. Of the heat in those grains, tunnelling aside, half is carried below 31 cm⁻¹ and nine tenths below 175, and the lowest three branches carry 81%. Tunnelling isn't calculated again for the mean values without four-phonon scattering and with one isotope of each element, but is held at 0.26 W/(m K).", "By the fitted force constants, the lowest optical mode at Γ is 48 cm⁻¹, moving the atoms mostly along b, with 67% of its kinetic energy on F (15% on F6 and 14% on F4) and 27% on V; and the lowest mode of the waves that double the cell, at q = (0, 0, 1/2), is 10 cm⁻¹, moving the atoms mostly along b, with 48% of its kinetic energy on F, 31% on Ba and 21% on V. Under 40 cm⁻¹ the fit can be off by tens of cm⁻¹, and can hide a weak instability. A mode can be low because its atoms are heavy, so these shares needn't show which atom is held most loosely.", "At 300 K its phonons are strongly damped. Heat then also shifts their frequencies, which is left out, and can change the value by a third or more.", "In its harmonic spectrum, by frozen waves, a mode at Γ or on the zone's boundary is too soft, beside the calculation's noise, to be sure of its frequency or that it's real.", "The remaining notes are on the crystal's structure and ground state.", "The crystal's relaxation began in space group P1 with 15 atoms in the primitive cell, and ended within 0.03 Å of the higher symmetry of space group C2."]}, "run_times": {"this_property": ["Drawing of randomly displaced supercells: 3 s on 4 vCPUs (Intel Xeon).", "r²SCAN+rVV10 single point, 128 runs: from 4 s (45 atoms, 2×2×2 k-mesh) to 17 s (75 atoms, 6 k-points) on 16 vCPUs (AMD EPYC), summing to 21 min.", "r²SCAN+rVV10 single point, 18 runs (45 atoms, 6 k-points): 16 to 46 s each on 4 vCPUs, summing to 9.4 min.", "r²SCAN DFPT permittivity and Born charges with their ground state (15 atoms, 60 k-points, further k-points of its own for the field's response): 21 s on 16 vCPUs (AMD EPYC).", "phono3py and FourPhonon, phonon Boltzmann transport with three-phonon scattering and randomly sampled four-phonon processes, after a fit of force constants to given forces (15 atoms, 550 three-phonon q-points): 8.6 min on 16 vCPUs (Intel Xeon).", "Together these used 8.5 vCPU-hours."]}}